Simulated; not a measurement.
{"formula": "ZnGeAs2", "space_group": "I-42d", "property": "dielectric response", "method": {"name": "r²SCAN perturbation theory, at 0 K", "program": "dft", "known_error": "In our tests against measurements, in r²SCAN, electronic permittivities of main-group and closed-shell compounds were typically 4% too high (65 crystals), and static ones under 20 were 4% off (85, mostly measured at room temperature)."}, "notes": ["In our tests on crystals that have gaps under 1.5 eV and no Pb or Bi, the electronic permittivity was up to 40% off.", "The indices and the reflectance, at normal incidence, hold well below the gap and above the vibrations, and the polarisability is by Clausius and Mossotti's relation. A single permittivity is a mean over directions, and the single index and the reflectance follow from the mean electronic permittivity. The principal indices are listed lowest first, and the birefringence is their spread.", "Tensors have x along a and y in the plane of a and b, and a Born tensor is that of the atom at its site's listed position, with a row for each direction of the field.", "The listed frequencies are harmonic, at Γ and transverse, with each degenerate set given once. Stability away from Γ wasn't calculated.", "The static permittivity is for a cell that keeps its shape, so it leaves out any part from a piezoelectric strain."], "caution": "The crystal's structure or ground state is in some doubt; see the notes after the results.", "structure": {"cell": {"a": 5.672, "c": 11.203}, "sites": [["Zn", "4a", 0, 0, 0], ["Ge", "4b", 0, 0, 0.5], ["As", "8d", 0.2509, 0.25, 0.125]], "relaxed_in": "r²SCAN", "starting_structure": "a measured one from the Crystallography Open Database"}, "values": {"static_permittivity": 15.1, "electronic_permittivity": 13.6, "ionic_permittivity": 1.56, "refractive_index": 3.68, "principal_refractive_indices": [3.657, 3.657, 3.734], "birefringence": 0.077, "reflectance_below_the_gap": 0.328, "electronic_polarisability_Å3_per_formula_unit": 17.4, "static_permittivity_tensor": [[15.0, 0, 0], [0, 15.0, 0], [0, 0, 15.5]], "electronic_permittivity_tensor": [[13.4, 0, 0], [0, 13.4, 0], [0, 0, 13.9]], "born_charges_e": [{"site": "Zn", "mean": 1.76, "tensor": [[1.82, 0.13, 0], [-0.13, 1.82, 0], [0, 0, 1.65]]}, {"site": "Ge", "mean": 1.85, "tensor": [[1.81, -0.31, 0], [0.31, 1.81, 0], [0, 0, 1.93]]}, {"site": "As", "mean": -1.81, "tensor": [[-1.72, 0, 0], [0, -1.91, -0.11], [0, -0.26, -1.79]]}], "infrared_active_frequencies_cm-1": [75, 98, 110, 186, 232, 244, 257, 268, 272], "permittivity_that_each_adds": [0.0, 0.0, 0.01, 0.16, 0.18, 0.27, 0.01, 0.24, 0.7], "other_optical_frequencies_cm-1": [103, 194, 195, 215, 222, 259], "highest_polar_longitudinal_frequency_cm-1": 283}, "measured": ["Measured: highest zone-centre phonon 276 cm⁻¹ (room-temperature micro-Raman).", "Measured: refractive index 3.5 (experimental value quoted from a compilation)."], "ground_state": {"method": "r²SCAN", "program": "dft", "energy_above_hull_meV_per_atom": 0, "magnetic_order": "none"}, "notes_on_the_results": {"notes": ["Of the 1.56 that the ions add to the mean permittivity, 0.70 comes from the vibration at 272 cm⁻¹ (kinetic energy 52% Ge and 44% As), 0.27 from that at 244 cm⁻¹ (62% As and 37% Zn) and 0.24 from that at 268 cm⁻¹ (53% As and 46% Ge). The lowest vibration that adds 0.1 or more is at 186 cm⁻¹ (67% Zn and 25% Ge), and adds 0.16. The polar vibrations' mean frequency, weighted by what each adds and taken over inverse squares, is 247 cm⁻¹.", "The lowest optical vibration's kinetic energy is 44% Zn, 43% As and 13% Ge, and the highest one's 52% Ge and 44% As.", "The remaining notes are on the crystal's structure and ground state.", "Only estimates put some other structures of this formula higher, so one may still be lower. They rest partly on a stored DFT result in the DFT code's r²SCAN+rVV10, shifted by a fit to the scale of the DFT code's r²SCAN, and partly on a structure that a learned potential relaxed, and DFT didn't.", "At its size, the gap in r²SCAN is typically 20 to 40% too narrow, by our tests, and can be under half the real one."]}, "run_times": {"this_property": ["r²SCAN DFPT Γ-point phonons, permittivity and Born charges with their ground state (8 atoms, 200 k-points, 4,320-point k-mesh for the field's response in a reduced basis): 29 min on 32 vCPUs (Intel Xeon)."]}}